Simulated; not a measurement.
{"formula": "BaPd2SnBi", "space_group": "P2_1/m", "property": "electric field gradients and quadrupole couplings", "method": {"name": "r²SCAN+rVV10", "program": "our DFT code", "known_error": "In our tests on 74 crystals, 83 quadrupole couplings of various elements lay typically 10% from the measured ones, and within 25% four times in five, though small ones can be far off."}, "notes": ["The gradients are for atoms at rest. Vzz is the tensor's principal value of largest size. A coupling is the size of eQVzz/h, for the isotope's tabulated quadrupole moment Q (Stone, IAEA, INDC(NDS)-0833, 2021, and for Bi arXiv:2503.19488). A site's number counts its element's sites in the structure's order. The gradients are calculated with harder PAW data than usual, which can change the gradients at elements other than Bi by about a tenth.", "Spin–orbit coupling is left out, which can move the gradients at and beside Sn and Bi. In our tests it moved some heavy elements' by next to nothing, and Bi's in Bi₂Se₃ by over half."], "caution": "Some of these results are doubtful; see the notes after them.", "values": {"sites": {"Ba": {"Vzz_1e21_V_per_m2": 1.86, "asymmetry": 0.81, "isotope": "137Ba", "quadrupole_coupling_size_MHz": 10.6, "highest_NQR_line_MHz": 5.85}, "Pd1": {"Vzz_1e21_V_per_m2": -2.84, "asymmetry": 0.49, "isotope": "105Pd", "quadrupole_coupling_size_MHz": 45.3, "highest_NQR_line_MHz": 13.0}, "Pd2": {"Vzz_1e21_V_per_m2": 11.3, "asymmetry": 0.24, "isotope": "105Pd", "quadrupole_coupling_size_MHz": 181, "highest_NQR_line_MHz": 53.6}, "Sn": {"Vzz_1e21_V_per_m2": -9.46, "asymmetry": 0.34}, "Bi": {"Vzz_1e21_V_per_m2": -51.3, "asymmetry": 0.26, "Vzz_axis": "at 59° to its shortest bond (to Pd)", "isotope": "209Bi", "quadrupole_coupling_size_MHz": 523, "highest_NQR_line_MHz": 86.8}}}, "structure": {"cell": {"a": 4.945, "b": 4.829, "c": 10.521, "beta": 92.65}, "sites": [["Ba", "2e", 0.2349, 0.25, 0.2438], ["Pd", "2e", 0.2651, 0.25, 0.6399], ["Pd", "2e", 0.8138, 0.25, 0.0019], ["Sn", "2e", 0.2989, 0.25, 0.8972], ["Bi", "2e", 0.7525, 0.25, 0.5005]], "relaxed_in": "r²SCAN+rVV10", "starting_structure": "a calculated one from the Open Quantum Materials Database"}, "ground_state": {"method": "r²SCAN+rVV10", "program": "our DFT code", "energy_above_hull_meV_per_atom": 33, "magnetic_order": "none"}, "notes_on_the_results": {"notes": ["By Löwdin's projections, Bi's p orbital along the axis of Vzz holds 1.25 electrons, and the two across it 1.02 each on average. These counts move charge from anions to cations, so they compare only between sites with like neighbours, and to about 0.03 electron. In our tests such counts followed large changes of a gradient, but not always those of about 10%.", "The gradient at Pd1 and Pd2 is what is left of large parts that cancel. In our repeats of gradients over 0.3 × 10²¹ V/m² that passed our other checks, our DFT code's and VASP's sizes differed by over a quarter at 3 of 36 sites of Pd and 12 of 55 of Pt.", "At Ba, Pd1, Pd2 and Sn, a coarser mesh of k-points may change the gradient by up to a quarter, or by 0.04 × 10²¹ V/m² where it is small.", "Where the asymmetry is near 1, Vzz's sign and axis say little."]}, "run_times": {"this_property": ["Our DFT code, r²SCAN+rVV10 single point with electric field gradients, 2 runs (10 atoms, 800 eV cutoff): 82 s (756 k-points) and 2.0 min (1,584 k-points) on 16 vCPUs (AMD EPYC).", "Our DFT code, r²SCAN+rVV10 single point (10 atoms, 360 k-points): 21 s on 16 vCPUs (AMD EPYC).", "Together these used 59 vCPU-minutes."]}}